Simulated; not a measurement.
{"series": "On amorphous HfO₂ with 6.7 F per nm², one Hf atom takes one I after another", "what_changes": "their number", "about": "These values are gathered from the members' own records, and the series may have further members that aren't given here. A pair of members is compared in the methods that have both. The methods disagree on it if two put it in opposite orders, each by more than any stated margin, and it's otherwise too close to tell if one is within that margin. Signs are counted likewise. A percentage is null where the mean size is within the margin. Agreement between methods doesn't show that they're right.", "quantities": [{"quantity": "the energy to take up the last ligand from its acid, in eV", "methods_and_checks": ["A model of a step in thermal atomic layer etching. Materials and reagents are varied systematically, so this pair needn't be a known or workable etch. Each value is the energy of its equation's right side less the left, so a large positive one is a very unfavourable step. What isn't in square brackets is a gas. Each gas is the one written molecule, though some would condense or form dimers, as those of Al and Ga do strongly. Plane-wave PAW DFT, with no zero-point terms. Learned potentials proposed the structures, r²SCAN+rVV10 converged them, and any other method is a single point on those. RPBE has no dispersion term, so can put a state that dispersion binds, as it does a large adsorbed molecule, far too high. This sort missed our check against the temperatures at which chlorosilanes and TiCl₄ begin to etch fluoride powders, which tests only an order. Over 17 cases, the energy of an atom's whole removal from one flat face in r²SCAN+rVV10 put 28 of 38 like pairs (74%) in the measured order, where the mark was 75% and chance gives 50%. Those cases rest on seven slabs, and no other ligand or sort of surface was tested. With two or more ligands on the atom, one search alone can miss a far lower form. "], "members": [{"member": "1", "note": "[surface] + HI → [Hf with 1 I] + HF. It starts from a rebuilt surface, 0.21 eV below the prepared one in r²SCAN+rVV10, in which the Hf atom has 5 F and 1 O as neighbours. An O and an F beside that atom have traded sites. The whole face can rebuild to a lower form. Its own record lists a doubt.", "r²SCAN+rVV10": 0.29, "HSE06-D3(BJ)": -0.03, "rev-vdW-DF2": 0.28, "RPBE": 0.39, "ωB97M-V": 0.26}, {"member": "2", "note": "[Hf with 1 I] + HI → [Hf with 2 I] + HF. It starts from a rebuilt surface, 0.21 eV below the prepared one in r²SCAN+rVV10, in which the Hf atom has 5 F and 1 O as neighbours. An O and an F beside that atom have traded sites. The whole face can rebuild to a lower form. Its own record lists a doubt.", "r²SCAN+rVV10": 0.38, "HSE06-D3(BJ)": 0.06, "rev-vdW-DF2": 0.37, "RPBE": 0.42, "ωB97M-V": 0.35}, {"member": "3", "note": "[Hf with 2 I] + HI → [Hf with 3 I] + HF. It starts from a rebuilt surface, 0.21 eV below the prepared one in r²SCAN+rVV10, in which the Hf atom has 5 F and 1 O as neighbours. An O and an F beside that atom have traded sites. By a learned potential, the surface with 3 I on its Hf atom and 3 F fewer is metastable by about 0.3 eV. The whole face can rebuild to a lower form. Its own record lists a doubt.", "r²SCAN+rVV10": 0.4, "HSE06-D3(BJ)": 0.17, "rev-vdW-DF2": 0.42, "RPBE": 0.48, "ωB97M-V": 0.37}, {"member": "4", "note": "[Hf with 3 I] + HI → [Hf with 4 I] + HF. It starts from a rebuilt surface, 0.21 eV below the prepared one in r²SCAN+rVV10, in which the Hf atom has 5 F and 1 O as neighbours. An O and an F beside that atom have traded sites. With 4 I, 1 of the surface's own O has changed site. That state's energy includes this, on which the methods can differ much. By a learned potential, the surface with 4 I on its Hf atom and 4 F fewer is metastable by about 0.6 eV. The whole face can rebuild to a lower form. Its own record lists a doubt.", "r²SCAN+rVV10": 0.71, "HSE06-D3(BJ)": 0.37, "rev-vdW-DF2": 0.76, "RPBE": 1.37, "ωB97M-V": 0.5}], "agreement": {"margin": 0.03, "all methods but RPBE": {"on_each_member's_sign": {"agree": 3, "disagree": 0, "too_close_to_tell": 1}, "on_each_pair's_order": {"agree": 5, "disagree": 0, "too_close_to_tell": 1}}, "all methods": {"on_each_member's_sign": {"agree": 3, "disagree": 0, "too_close_to_tell": 1}, "on_each_pair's_order": {"agree": 4, "disagree": 0, "too_close_to_tell": 2}}, "HSE06-D3(BJ) against r²SCAN+rVV10": {"on_each_member's_sign": {"agree": 3, "disagree": 0, "too_close_to_tell": 1}, "on_each_pair's_order": {"agree": 5, "disagree": 0, "too_close_to_tell": 1}, "mean_difference": -0.302, "mean_absolute_difference_as_percent_of_the_mean_size": 68.0, "mean_absolute_difference_in_changes_between_members_as_percent_of_their_mean_size": 25.8}, "rev-vdW-DF2 against r²SCAN+rVV10": {"on_each_member's_sign": {"agree": 4, "disagree": 0}, "on_each_pair's_order": {"agree": 5, "disagree": 0, "too_close_to_tell": 1}, "mean_difference": 0.0125, "mean_absolute_difference_as_percent_of_the_mean_size": 5.1, "mean_absolute_difference_in_changes_between_members_as_percent_of_their_mean_size": 16.4}, "ωB97M-V against r²SCAN+rVV10": {"on_each_member's_sign": {"agree": 4, "disagree": 0}, "on_each_pair's_order": {"agree": 5, "disagree": 0, "too_close_to_tell": 1}, "mean_difference": -0.075, "mean_absolute_difference_as_percent_of_the_mean_size": 16.9, "mean_absolute_difference_in_changes_between_members_as_percent_of_their_mean_size": 42.2}, "RPBE against r²SCAN+rVV10": {"on_each_member's_sign": {"agree": 4, "disagree": 0}, "on_each_pair's_order": {"agree": 4, "disagree": 0, "too_close_to_tell": 2}, "mean_difference": 0.22, "mean_absolute_difference_as_percent_of_the_mean_size": 49.4, "mean_absolute_difference_in_changes_between_members_as_percent_of_their_mean_size": 146.9}}}, {"quantity": "the energy for the atom to leave with its ligands, in eV", "methods_and_checks": ["A model of a step in thermal atomic layer etching. Materials and reagents are varied systematically, so this pair needn't be a known or workable etch. Each value is the energy of its equation's right side less the left, so a large positive one is a very unfavourable step. What isn't in square brackets is a gas. Each gas is the one written molecule, though some would condense or form dimers, as those of Al and Ga do strongly. Plane-wave PAW DFT, with no zero-point terms. Learned potentials proposed the structures, r²SCAN+rVV10 converged them, and any other method is a single point on those. RPBE has no dispersion term, so can put a state that dispersion binds, as it does a large adsorbed molecule, far too high. This sort missed our check against the temperatures at which chlorosilanes and TiCl₄ begin to etch fluoride powders, which tests only an order. Over 17 cases, the energy of an atom's whole removal from one flat face in r²SCAN+rVV10 put 28 of 38 like pairs (74%) in the measured order, where the mark was 75% and chance gives 50%. Those cases rest on seven slabs, and no other ligand or sort of surface was tested. With two or more ligands on the atom, one search alone can miss a far lower form. "], "members": [{"member": "1", "note": "[Hf with 1 I] → [vacancy] + HfF₃I. It starts from a rebuilt surface, 0.21 eV below the prepared one in r²SCAN+rVV10, in which the Hf atom has 5 F and 1 O as neighbours. An O and an F beside that atom have traded sites. Around the vacancy, 1 of the surface's own O has changed site. That state's energy includes this, on which the methods can differ much. The whole face can rebuild to a lower form. Its own record lists a doubt.", "r²SCAN+rVV10": 4.54, "HSE06-D3(BJ)": 4.52, "rev-vdW-DF2": 3.71, "RPBE": 1.93, "ωB97M-V": 4.72}, {"member": "2", "note": "[Hf with 2 I] → [vacancy] + HfF₂I₂. It starts from a rebuilt surface, 0.21 eV below the prepared one in r²SCAN+rVV10, in which the Hf atom has 5 F and 1 O as neighbours. An O and an F beside that atom have traded sites. Around the vacancy, 1 of the surface's own O has changed site. That state's energy includes this, on which the methods can differ much. The whole face can rebuild to a lower form. Its own record lists a doubt.", "r²SCAN+rVV10": 4.5, "HSE06-D3(BJ)": 4.68, "rev-vdW-DF2": 3.71, "RPBE": 1.88, "ωB97M-V": 4.71}, {"member": "3", "note": "[Hf with 3 I] → [vacancy] + HfFI₃. It starts from a rebuilt surface, 0.21 eV below the prepared one in r²SCAN+rVV10, in which the Hf atom has 5 F and 1 O as neighbours. An O and an F beside that atom have traded sites. Around the vacancy, 1 of the surface's own O has changed site. That state's energy includes this, on which the methods can differ much. By a learned potential, the surface with 3 I on its Hf atom and 3 F fewer is metastable by about 0.3 eV. The whole face can rebuild to a lower form. Its own record lists a doubt.", "r²SCAN+rVV10": 4.43, "HSE06-D3(BJ)": 4.71, "rev-vdW-DF2": 3.65, "RPBE": 1.78, "ωB97M-V": 4.69}, {"member": "4", "note": "[Hf with 4 I] → [vacancy] + HfI₄. It starts from a rebuilt surface, 0.21 eV below the prepared one in r²SCAN+rVV10, in which the Hf atom has 5 F and 1 O as neighbours. An O and an F beside that atom have traded sites. With 4 I, 1 of the surface's own O has changed site. That state's energy includes this, on which the methods can differ much. Around the vacancy, 1 of the surface's own O has changed site. That state's energy includes this, on which the methods can differ much. By a learned potential, the surface with 4 I on its Hf atom and 4 F fewer is metastable by about 0.6 eV. The whole face can rebuild to a lower form. Its own record lists a doubt.", "r²SCAN+rVV10": 4.05, "HSE06-D3(BJ)": 4.51, "rev-vdW-DF2": 3.23, "RPBE": 0.79, "ωB97M-V": 4.54}], "agreement": {"margin": 0.03, "all methods but RPBE": {"on_each_member's_sign": {"agree": 4, "disagree": 0}, "on_each_pair's_order": {"agree": 2, "disagree": 2, "too_close_to_tell": 2}}, "all methods": {"on_each_member's_sign": {"agree": 4, "disagree": 0}, "on_each_pair's_order": {"agree": 2, "disagree": 2, "too_close_to_tell": 2}}, "HSE06-D3(BJ) against r²SCAN+rVV10": {"on_each_member's_sign": {"agree": 4, "disagree": 0}, "on_each_pair's_order": {"agree": 2, "disagree": 2, "too_close_to_tell": 2}, "mean_difference": 0.225, "mean_absolute_difference_as_percent_of_the_mean_size": 5.4, "mean_absolute_difference_in_changes_between_members_as_percent_of_their_mean_size": 100.0}, "rev-vdW-DF2 against r²SCAN+rVV10": {"on_each_member's_sign": {"agree": 4, "disagree": 0}, "on_each_pair's_order": {"agree": 5, "disagree": 0, "too_close_to_tell": 1}, "mean_difference": -0.805, "mean_absolute_difference_as_percent_of_the_mean_size": 18.4, "mean_absolute_difference_in_changes_between_members_as_percent_of_their_mean_size": 11.7}, "ωB97M-V against r²SCAN+rVV10": {"on_each_member's_sign": {"agree": 4, "disagree": 0}, "on_each_pair's_order": {"agree": 3, "disagree": 0, "too_close_to_tell": 3}, "mean_difference": 0.285, "mean_absolute_difference_as_percent_of_the_mean_size": 6.5, "mean_absolute_difference_in_changes_between_members_as_percent_of_their_mean_size": 63.6}, "RPBE against r²SCAN+rVV10": {"on_each_member's_sign": {"agree": 4, "disagree": 0}, "on_each_pair's_order": {"agree": 6, "disagree": 0}, "mean_difference": -2.79, "mean_absolute_difference_as_percent_of_the_mean_size": 63.6, "mean_absolute_difference_in_changes_between_members_as_percent_of_their_mean_size": 128.6}}}, {"quantity": "the energy of the whole removal from this site, in eV", "methods_and_checks": ["A model of a step in thermal atomic layer etching. Materials and reagents are varied systematically, so this pair needn't be a known or workable etch. Each value is the energy of its equation's right side less the left, so a large positive one is a very unfavourable step. What isn't in square brackets is a gas. Each gas is the one written molecule, though some would condense or form dimers, as those of Al and Ga do strongly. Plane-wave PAW DFT, with no zero-point terms. Learned potentials proposed the structures, r²SCAN+rVV10 converged them, and any other method is a single point on those. RPBE has no dispersion term, so can put a state that dispersion binds, as it does a large adsorbed molecule, far too high. This sort missed our check against the temperatures at which chlorosilanes and TiCl₄ begin to etch fluoride powders, which tests only an order. Over 17 cases, the energy of an atom's whole removal from one flat face in r²SCAN+rVV10 put 28 of 38 like pairs (74%) in the measured order, where the mark was 75% and chance gives 50%. Those cases rest on seven slabs, and no other ligand or sort of surface was tested. With two or more ligands on the atom, one search alone can miss a far lower form. "], "members": [{"member": "1", "note": "[surface] + HI → [vacancy] + HfF₃I + HF. It starts from a rebuilt surface, 0.21 eV below the prepared one in r²SCAN+rVV10, in which the Hf atom has 5 F and 1 O as neighbours. An O and an F beside that atom have traded sites. Around the vacancy, 1 of the surface's own O has changed site. That state's energy includes this, on which the methods can differ much. The whole face can rebuild to a lower form. Its own record lists a doubt.", "r²SCAN+rVV10": 4.84, "HSE06-D3(BJ)": 4.49, "rev-vdW-DF2": 3.99, "RPBE": 2.32, "ωB97M-V": 4.98}, {"member": "2", "note": "[surface] + 2 HI → [vacancy] + HfF₂I₂ + 2 HF. It starts from a rebuilt surface, 0.21 eV below the prepared one in r²SCAN+rVV10, in which the Hf atom has 5 F and 1 O as neighbours. An O and an F beside that atom have traded sites. Around the vacancy, 1 of the surface's own O has changed site. That state's energy includes this, on which the methods can differ much. The whole face can rebuild to a lower form. Its own record lists a doubt.", "r²SCAN+rVV10": 5.17, "HSE06-D3(BJ)": 4.71, "rev-vdW-DF2": 4.36, "RPBE": 2.69, "ωB97M-V": 5.32}, {"member": "3", "note": "[surface] + 3 HI → [vacancy] + HfFI₃ + 3 HF. It starts from a rebuilt surface, 0.21 eV below the prepared one in r²SCAN+rVV10, in which the Hf atom has 5 F and 1 O as neighbours. An O and an F beside that atom have traded sites. Around the vacancy, 1 of the surface's own O has changed site. That state's energy includes this, on which the methods can differ much. The whole face can rebuild to a lower form. Its own record lists a doubt.", "r²SCAN+rVV10": 5.5, "HSE06-D3(BJ)": 4.92, "rev-vdW-DF2": 4.72, "RPBE": 3.07, "ωB97M-V": 5.68}, {"member": "4", "note": "[surface] + 4 HI → [vacancy] + HfI₄ + 4 HF. It starts from a rebuilt surface, 0.21 eV below the prepared one in r²SCAN+rVV10, in which the Hf atom has 5 F and 1 O as neighbours. An O and an F beside that atom have traded sites. Around the vacancy, 1 of the surface's own O has changed site. That state's energy includes this, on which the methods can differ much. The whole face can rebuild to a lower form. Its own record lists a doubt.", "r²SCAN+rVV10": 5.84, "HSE06-D3(BJ)": 5.09, "rev-vdW-DF2": 5.06, "RPBE": 3.45, "ωB97M-V": 6.03}], "agreement": {"margin": 0.03, "all methods but RPBE": {"on_each_member's_sign": {"agree": 4, "disagree": 0}, "on_each_pair's_order": {"agree": 6, "disagree": 0}}, "all methods": {"on_each_member's_sign": {"agree": 4, "disagree": 0}, "on_each_pair's_order": {"agree": 6, "disagree": 0}}, "HSE06-D3(BJ) against r²SCAN+rVV10": {"on_each_member's_sign": {"agree": 4, "disagree": 0}, "on_each_pair's_order": {"agree": 6, "disagree": 0}, "mean_difference": -0.535, "mean_absolute_difference_as_percent_of_the_mean_size": 10.0, "mean_absolute_difference_in_changes_between_members_as_percent_of_their_mean_size": 39.6}, "rev-vdW-DF2 against r²SCAN+rVV10": {"on_each_member's_sign": {"agree": 4, "disagree": 0}, "on_each_pair's_order": {"agree": 6, "disagree": 0}, "mean_difference": -0.805, "mean_absolute_difference_as_percent_of_the_mean_size": 15.1, "mean_absolute_difference_in_changes_between_members_as_percent_of_their_mean_size": 7.2}, "ωB97M-V against r²SCAN+rVV10": {"on_each_member's_sign": {"agree": 4, "disagree": 0}, "on_each_pair's_order": {"agree": 6, "disagree": 0}, "mean_difference": 0.165, "mean_absolute_difference_as_percent_of_the_mean_size": 3.1, "mean_absolute_difference_in_changes_between_members_as_percent_of_their_mean_size": 5.4}, "RPBE against r²SCAN+rVV10": {"on_each_member's_sign": {"agree": 4, "disagree": 0}, "on_each_pair's_order": {"agree": 6, "disagree": 0}, "mean_difference": -2.46, "mean_absolute_difference_as_percent_of_the_mean_size": 46.0, "mean_absolute_difference_in_changes_between_members_as_percent_of_their_mean_size": 13.2}}}, {"quantity": "the energy to take up the last ligand from another reagent, in eV", "methods_and_checks": ["A model of a step in thermal atomic layer etching. Materials and reagents are varied systematically, so this pair needn't be a known or workable etch. Each value is the energy of its equation's right side less the left, so a large positive one is a very unfavourable step. What isn't in square brackets is a gas. Each gas is the one written molecule, though some would condense or form dimers, as those of Al and Ga do strongly. Plane-wave PAW DFT, with no zero-point terms. Learned potentials proposed the structures, r²SCAN+rVV10 converged them, and any other method is a single point on those. RPBE has no dispersion term, so can put a state that dispersion binds, as it does a large adsorbed molecule, far too high. This sort missed our check against the temperatures at which chlorosilanes and TiCl₄ begin to etch fluoride powders, which tests only an order. Over 17 cases, the energy of an atom's whole removal from one flat face in r²SCAN+rVV10 put 28 of 38 like pairs (74%) in the measured order, where the mark was 75% and chance gives 50%. Those cases rest on seven slabs, and no other ligand or sort of surface was tested. With two or more ligands on the atom, one search alone can miss a far lower form. "], "members": [{"member": "1", "note": "[surface] + SiI₄ → [Hf with 1 I] + SiFI₃. It starts from a rebuilt surface, 0.21 eV below the prepared one in r²SCAN+rVV10, in which the Hf atom has 5 F and 1 O as neighbours. An O and an F beside that atom have traded sites. The whole face can rebuild to a lower form. Its own record lists a doubt.", "r²SCAN+rVV10": -0.28, "HSE06-D3(BJ)": -0.4, "rev-vdW-DF2": -0.22, "RPBE": -0.09, "ωB97M-V": -0.32}, {"member": "2", "note": "[Hf with 1 I] + SiI₄ → [Hf with 2 I] + SiFI₃. It starts from a rebuilt surface, 0.21 eV below the prepared one in r²SCAN+rVV10, in which the Hf atom has 5 F and 1 O as neighbours. An O and an F beside that atom have traded sites. The whole face can rebuild to a lower form. Its own record lists a doubt.", "r²SCAN+rVV10": -0.19, "HSE06-D3(BJ)": -0.32, "rev-vdW-DF2": -0.13, "RPBE": -0.06, "ωB97M-V": -0.22}, {"member": "3", "note": "[Hf with 2 I] + SiI₄ → [Hf with 3 I] + SiFI₃. It starts from a rebuilt surface, 0.21 eV below the prepared one in r²SCAN+rVV10, in which the Hf atom has 5 F and 1 O as neighbours. An O and an F beside that atom have traded sites. By a learned potential, the surface with 3 I on its Hf atom and 3 F fewer is metastable by about 0.3 eV. The whole face can rebuild to a lower form. Its own record lists a doubt.", "r²SCAN+rVV10": -0.17, "HSE06-D3(BJ)": -0.2, "rev-vdW-DF2": -0.08, "RPBE": -0.01, "ωB97M-V": -0.2}, {"member": "4", "note": "[Hf with 3 I] + SiI₄ → [Hf with 4 I] + SiFI₃. It starts from a rebuilt surface, 0.21 eV below the prepared one in r²SCAN+rVV10, in which the Hf atom has 5 F and 1 O as neighbours. An O and an F beside that atom have traded sites. With 4 I, 1 of the surface's own O has changed site. That state's energy includes this, on which the methods can differ much. By a learned potential, the surface with 4 I on its Hf atom and 4 F fewer is metastable by about 0.6 eV. The whole face can rebuild to a lower form. Its own record lists a doubt.", "r²SCAN+rVV10": 0.13, "HSE06-D3(BJ)": 0.0, "rev-vdW-DF2": 0.26, "RPBE": 0.89, "ωB97M-V": -0.08}], "agreement": {"margin": 0.03, "all methods but RPBE": {"on_each_member's_sign": {"agree": 3, "disagree": 1}, "on_each_pair's_order": {"agree": 5, "disagree": 0, "too_close_to_tell": 1}}, "all methods": {"on_each_member's_sign": {"agree": 2, "disagree": 1, "too_close_to_tell": 1}, "on_each_pair's_order": {"agree": 4, "disagree": 0, "too_close_to_tell": 2}}, "HSE06-D3(BJ) against r²SCAN+rVV10": {"on_each_member's_sign": {"agree": 3, "disagree": 0, "too_close_to_tell": 1}, "on_each_pair's_order": {"agree": 5, "disagree": 0, "too_close_to_tell": 1}, "mean_difference": -0.103, "mean_absolute_difference_as_percent_of_the_mean_size": 53.2, "mean_absolute_difference_in_changes_between_members_as_percent_of_their_mean_size": 24.8}, "rev-vdW-DF2 against r²SCAN+rVV10": {"on_each_member's_sign": {"agree": 4, "disagree": 0}, "on_each_pair's_order": {"agree": 5, "disagree": 0, "too_close_to_tell": 1}, "mean_difference": 0.085, "mean_absolute_difference_as_percent_of_the_mean_size": 44.2, "mean_absolute_difference_in_changes_between_members_as_percent_of_their_mean_size": 19.2}, "ωB97M-V against r²SCAN+rVV10": {"on_each_member's_sign": {"agree": 3, "disagree": 1}, "on_each_pair's_order": {"agree": 5, "disagree": 0, "too_close_to_tell": 1}, "mean_difference": -0.0775, "mean_absolute_difference_as_percent_of_the_mean_size": 40.3, "mean_absolute_difference_in_changes_between_members_as_percent_of_their_mean_size": 44.0}, "RPBE against r²SCAN+rVV10": {"on_each_member's_sign": {"agree": 3, "disagree": 0, "too_close_to_tell": 1}, "on_each_pair's_order": {"agree": 4, "disagree": 0, "too_close_to_tell": 2}, "mean_difference": 0.31, "mean_absolute_difference_as_percent_of_the_mean_size": 161.0, "mean_absolute_difference_in_changes_between_members_as_percent_of_their_mean_size": 153.6}}}, {"quantity": "the energy of the whole removal from this site by that reagent, in eV", "methods_and_checks": ["A model of a step in thermal atomic layer etching. Materials and reagents are varied systematically, so this pair needn't be a known or workable etch. Each value is the energy of its equation's right side less the left, so a large positive one is a very unfavourable step. What isn't in square brackets is a gas. Each gas is the one written molecule, though some would condense or form dimers, as those of Al and Ga do strongly. Plane-wave PAW DFT, with no zero-point terms. Learned potentials proposed the structures, r²SCAN+rVV10 converged them, and any other method is a single point on those. RPBE has no dispersion term, so can put a state that dispersion binds, as it does a large adsorbed molecule, far too high. This sort missed our check against the temperatures at which chlorosilanes and TiCl₄ begin to etch fluoride powders, which tests only an order. Over 17 cases, the energy of an atom's whole removal from one flat face in r²SCAN+rVV10 put 28 of 38 like pairs (74%) in the measured order, where the mark was 75% and chance gives 50%. Those cases rest on seven slabs, and no other ligand or sort of surface was tested. With two or more ligands on the atom, one search alone can miss a far lower form. "], "members": [{"member": "1", "note": "[surface] + SiI₄ → [vacancy] + HfF₃I + SiFI₃. It starts from a rebuilt surface, 0.21 eV below the prepared one in r²SCAN+rVV10, in which the Hf atom has 5 F and 1 O as neighbours. An O and an F beside that atom have traded sites. Around the vacancy, 1 of the surface's own O has changed site. That state's energy includes this, on which the methods can differ much. The whole face can rebuild to a lower form. Its own record lists a doubt.", "r²SCAN+rVV10": 4.27, "HSE06-D3(BJ)": 4.12, "rev-vdW-DF2": 3.49, "RPBE": 1.83, "ωB97M-V": 4.41}, {"member": "2", "note": "[surface] + 2 SiI₄ → [vacancy] + HfF₂I₂ + 2 SiFI₃. It starts from a rebuilt surface, 0.21 eV below the prepared one in r²SCAN+rVV10, in which the Hf atom has 5 F and 1 O as neighbours. An O and an F beside that atom have traded sites. Around the vacancy, 1 of the surface's own O has changed site. That state's energy includes this, on which the methods can differ much. The whole face can rebuild to a lower form. Its own record lists a doubt.", "r²SCAN+rVV10": 4.02, "HSE06-D3(BJ)": 3.96, "rev-vdW-DF2": 3.36, "RPBE": 1.72, "ωB97M-V": 4.17}, {"member": "3", "note": "[surface] + 3 SiI₄ → [vacancy] + HfFI₃ + 3 SiFI₃. It starts from a rebuilt surface, 0.21 eV below the prepared one in r²SCAN+rVV10, in which the Hf atom has 5 F and 1 O as neighbours. An O and an F beside that atom have traded sites. Around the vacancy, 1 of the surface's own O has changed site. That state's energy includes this, on which the methods can differ much. The whole face can rebuild to a lower form. Its own record lists a doubt.", "r²SCAN+rVV10": 3.79, "HSE06-D3(BJ)": 3.8, "rev-vdW-DF2": 3.22, "RPBE": 1.62, "ωB97M-V": 3.95}, {"member": "4", "note": "[surface] + 4 SiI₄ → [vacancy] + HfI₄ + 4 SiFI₃. It starts from a rebuilt surface, 0.21 eV below the prepared one in r²SCAN+rVV10, in which the Hf atom has 5 F and 1 O as neighbours. An O and an F beside that atom have traded sites. Around the vacancy, 1 of the surface's own O has changed site. That state's energy includes this, on which the methods can differ much. The whole face can rebuild to a lower form. Its own record lists a doubt.", "r²SCAN+rVV10": 3.55, "HSE06-D3(BJ)": 3.6, "rev-vdW-DF2": 3.06, "RPBE": 1.52, "ωB97M-V": 3.72}], "agreement": {"margin": 0.03, "all methods but RPBE": {"on_each_member's_sign": {"agree": 4, "disagree": 0}, "on_each_pair's_order": {"agree": 6, "disagree": 0}}, "all methods": {"on_each_member's_sign": {"agree": 4, "disagree": 0}, "on_each_pair's_order": {"agree": 6, "disagree": 0}}, "HSE06-D3(BJ) against r²SCAN+rVV10": {"on_each_member's_sign": {"agree": 4, "disagree": 0}, "on_each_pair's_order": {"agree": 6, "disagree": 0}, "mean_difference": -0.0375, "mean_absolute_difference_as_percent_of_the_mean_size": 1.7, "mean_absolute_difference_in_changes_between_members_as_percent_of_their_mean_size": 28.0}, "rev-vdW-DF2 against r²SCAN+rVV10": {"on_each_member's_sign": {"agree": 4, "disagree": 0}, "on_each_pair's_order": {"agree": 6, "disagree": 0}, "mean_difference": -0.625, "mean_absolute_difference_as_percent_of_the_mean_size": 16.0, "mean_absolute_difference_in_changes_between_members_as_percent_of_their_mean_size": 40.2}, "ωB97M-V against r²SCAN+rVV10": {"on_each_member's_sign": {"agree": 4, "disagree": 0}, "on_each_pair's_order": {"agree": 6, "disagree": 0}, "mean_difference": 0.155, "mean_absolute_difference_as_percent_of_the_mean_size": 4.0, "mean_absolute_difference_in_changes_between_members_as_percent_of_their_mean_size": 4.2}, "RPBE against r²SCAN+rVV10": {"on_each_member's_sign": {"agree": 4, "disagree": 0}, "on_each_pair's_order": {"agree": 6, "disagree": 0}, "mean_difference": -2.23, "mean_absolute_difference_as_percent_of_the_mean_size": 57.2, "mean_absolute_difference_in_changes_between_members_as_percent_of_their_mean_size": 56.9}}}]}